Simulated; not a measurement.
{"material": "amorphous Hf₈₅Ta₉Si₆ oxide", "nominal_atomic_percent": {"Hf": 27.91, "O": 67.16, "Si": 1.97, "Ta": 2.96}, "how_its_cells_were_made": "The learned potential PET-MAD-S 1.6 cooled 6 melts of about 99 atoms (starting temperature 3700 to 4500 K) at 82 to 99 K/ps, with its pressure corrected to DFT's, to 45% of their starting temperature, and then to 300 K in a few ps. VASP, in r²SCAN+rVV10 without spin, then relaxed each glass's atoms and volume at 0 K. Springs kept the hot anions from pairing. So fast a quench leaves more disorder than a real glass has, and the composition may really crystallise or unmix.", "cell": "Number 6 of 6. One cell's values scatter about the glass's.", "atoms_in_the_cell": {"Hf": 28, "O": 68, "Si": 1, "Ta": 4}, "structure": {"method": "A learned potential's quench, last relaxed in r²SCAN+rVV10 by our DFT code.", "cubic_cell_side_angstrom": 10.595, "positions_angstrom": {"Hf": [[4.88, 4.83, 0.63], [5.07, 10.3, 2.8], [9.2, 0.23, 5.68], [9.14, 3.21, 4.49], [0.6, 3.74, 0.34], [10.2, 10.13, 2.66], [2.15, 9.57, 4.62], [10.51, 5.25, 7.4], [6.08, 8.65, 6.14], [8.56, 7.71, 8.74], [0.38, 2.07, 7.86], [5.02, 8.23, 9.21], [7.54, 1.38, 2.21], [7.66, 4.74, 1.93], [6.17, 1.5, 6.15], [7.69, 3.88, 9.03], [0.76, 8.98, 7.53], [10.2, 6.64, 1.37], [2.9, 6.63, 6.35], [1.65, 5.53, 3.6], [4.61, 7.1, 3.24], [1.73, 2.71, 5.1], [2.36, 6.38, 9.7], [4.67, 3.91, 3.86], [2.35, 9.18, 0.94], [9.43, 7.14, 4.93], [9.86, 0.11, 10.04], [6.85, 5.16, 5.82]], "O": [[1.59, 2.45, 1.43], [7.41, 7.12, 5.58], [6.86, 1.9, 8.16], [1.26, 3.7, 6.9], [3.29, 0.42, 1.68], [0.77, 5.03, 9.37], [5.77, 3.69, 2.13], [5.17, 5.79, 4.77], [6.16, 1.16, 3.81], [4.84, 10.38, 6.61], [9.09, 5.02, 5.78], [4.81, 10.55, 9.18], [2.97, 4.42, 10.36], [1.32, 7.41, 0.53], [2.83, 7.27, 4.31], [1.13, 5.18, 1.68], [4.62, 7.55, 7.17], [3.22, 2.49, 3.48], [2.41, 2.2, 8.79], [9.08, 0.96, 3.76], [7.46, 4.44, 4.04], [0.76, 10.34, 0.77], [0.47, 9.91, 5.75], [1.29, 0.9, 3.56], [8.02, 2.12, 5.78], [6.48, 4.6, 7.68], [5.1, 3.23, 9.84], [5.61, 3.32, 5.47], [6.8, 8.29, 8.09], [10.2, 8.81, 9.27], [10.54, 2.02, 9.86], [1.41, 9.03, 2.84], [5.5, 8.61, 4.2], [0.11, 6.79, 3.35], [8.5, 7.14, 0.07], [6.07, 6.49, 1.94], [1.49, 6.97, 7.95], [0.85, 6.19, 5.66], [3.74, 10.51, 4.21], [2.89, 4.51, 4.98], [8.78, 5.77, 8.47], [9.43, 4.73, 0.76], [9.7, 7.74, 6.93], [9.3, 9.04, 4.34], [6.84, 4.93, 0.02], [7.33, 10.24, 6.12], [9.85, 0.34, 7.77], [7.11, 9.61, 2.42], [9.5, 3.45, 8.03], [4.06, 8.56, 1.95], [2.4, 1.12, 6.21], [7.84, 10.29, 9.67], [8.64, 3.04, 2.49], [7.58, 2.35, 0.0], [4.47, 6.44, 10.03], [4.45, 2.22, 7.4], [1.78, 10.47, 8.47], [9.07, 0.53, 1.27], [3.06, 8.48, 9.71], [5.88, 0.78, 1.09], [8.4, 6.51, 2.64], [10.48, 1.98, 5.74], [0.46, 3.85, 3.98], [3.69, 5.34, 2.49], [9.42, 8.59, 1.65], [6.24, 8.46, 0.14], [3.39, 5.22, 7.82], [2.51, 8.69, 6.44]], "Si": [[2.36, 1.51, 2.44]], "Ta": [[3.42, 0.55, 7.72], [6.49, 0.94, 9.8], [3.72, 3.55, 8.62], [7.45, 8.0, 1.51]]}}, "density": {"method": "The volume that VASP's r²SCAN+rVV10 gave after the learned potential's quench.", "known_error": "It was 4% from the measured density (root mean square) in 45 oxide glasses and dense films.", "g_per_cm3": 9.55}, "thermal_conductivity": {"method": "Calculated by the harmonic theory of Allen and Feldman, in r²SCAN+rVV10 without spin, by our plane-wave PAW DFT code. That relaxed the cell's atoms again at its volume, to 0.003 eV/Å, and found its force constants by perturbation theory, at 500 eV and Γ. They were interpolated to 4×4×4 wavevectors, with the long-ranged forces of the Born charges. A mode's diffusivity sums its couplings to the others by the heat flux, and we gave that sum's delta function a Gaussian's standard deviation of 1.1 meV, which is four spacings of the lower half of the modes. The modes have Bose–Einstein statistics, and the structure is frozen at every temperature. Anharmonicity, the long free paths of sound waves, any electrons' heat and a film's interfaces are left out.", "known_error": "It usually reads low, and it failed its check on films. For about 55 bulk oxide glasses at room temperature, it gave a median 0.8 of the measured value, and 0.65 to 1.1 for eight in ten. About a quarter of those were measured as diffusivities, which we multiplied by our own heat capacities. For 19 oxide and nitride films the median was 0.8 too, but that range was 0.5 to 1.6, and it predicted the changes between one laboratory's films no better than assuming none. In–Zn and In–Ga–Zn oxides read 0.45 to 0.75, and no oxide of Hf or Zr could be checked. Other temperatures are nearly unchecked, and the cold values can be much lower still, as Si₃N₄'s was at 100 K.", "cautions": ["Some of these results are doubtful; see the notes after them."], "at_300_k_w_per_m_k": 0.9, "along_x_y_and_z_at_300_k_w_per_m_k": [0.95, 0.848, 0.9], "by_temperature_w_per_m_k": {"100 K": 0.425, "150 K": 0.596, "200 K": 0.73, "250 K": 0.828, "300 K": 0.9, "400 K": 0.99, "500 K": 1.04, "600 K": 1.07}, "notes_on_the_results": {"cautions": ["In this cell, some interpolated modes away from Γ are imaginary, and are left out."]}}, "dielectric_response": {"method": "Perturbation theory in r²SCAN+rVV10 by our DFT code, on a shifted 2×2×2 mesh, with the ions' part from the harmonic modes at Γ. One soft mode can dominate that part in a cell.", "known_error": "These weren't themselves checked against measurements. In 356 oxide cells both constants were a median 2% above those of a method in VASP, whose static constant erred by about 25% against measured oxides. That one was 1.6 to 1.8 times too high for five of nine films with much La or Zr, and only 0.4 to 0.6 of the four highest measured constants, those of Nb₂O₅, SrTa₂O₆, LaLuO₃ and a bismuth borate.", "electronic_dielectric_constant": 4.57, "static_dielectric_constant": 23.7, "mean_born_charges_e": {"Hf": 5.13, "O": -2.51, "Si": 3.75, "Ta": 5.84}}, "run_times": ["r²SCAN+rVV10 relaxation, perturbation theory with a field and Allen–Feldman sums in our DFT code (101 atoms): 848 s on 16 vCPUs (AMD EPYC)."]}